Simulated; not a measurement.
{"formula": "CePO4", "space_group": "P2_1/c", "property": "the elastic constants, and the bulk, shear and Young's moduli", "method": {"name": "small strains, starting from the crystal as relaxed in r²SCAN+D4", "program": "our DFT code", "run_in": "r²SCAN+D4", "as_run": ["Our DFT code strained the relaxed crystal, in r²SCAN+D4."], "in_general": "The cell is strained slightly along each independent direction, its atoms are relaxed, and the elastic constants are read from the stresses, in the ground state's own method and magnetic order. The moduli are Hill's means for a dense polycrystal at 0 K. They say how a perfect crystal gives at first, and nothing of when it yields or breaks. Our DFT code, VASP or ABINIT gives the forces and stresses, and our own scripts fit the constants to them. Outside our DFT code they also relax the atoms, and they correct VASP's stress for its cutoff."}, "notes": ["Our DFT code strained the relaxed crystal, in r²SCAN+D4."], "caution": "Some of these results are doubtful; see the notes after them.", "structure": {"cell": {"a": 6.46, "b": 7.022, "c": 8.198, "beta": 126.37}, "sites": [["Ce", "4e", 0.1826, 0.1595, 0.2839], ["P", "4e", 0.3076, 0.6637, 0.1947], ["O", "4e", 0.1159, 0.6681, 0.6173], ["O", "4e", 0.1937, 0.5065, 0.2501], ["O", "4e", 0.3314, 0.6067, 0.0251], ["O", "4e", 0.4167, 0.2145, 0.1278]], "relaxed_in": "r²SCAN+D4", "starting_structure": "a measured one from the Crystallography Open Database"}, "values": {"bulk_modulus_in_GPa": null, "shear_modulus_in_GPa": null, "Young's_modulus_in_GPa": null}, "notes_on_the_results": {"notes": ["Stiffness: no reliable result. The energy jumps in a strained cell, as it does where the electrons end in another state, so the stresses give no reliable elastic constants.", "A linear fit to the stresses all the same gives, in GPa, C₁₁ = 263, C₁₂ = 69.6, C₁₃ = 73.4, C₂₂ = 216, C₂₃ = 79.0, C₃₃ = 195, C₄₄ = 50.8, C₅₅ = 52.6, C₆₆ = 54.3, C₁₅ = 3.4, C₂₅ = −19.2, C₃₅ = −19.2, C₄₆ = −16.5 (atoms relaxed under strains of about 1%, x along a and y in the plane of a and b). Hill's mean of those gives a bulk modulus of 122 GPa and a shear modulus of 58.4 GPa. These numbers may be far off, and don't count as results."]}, "run_times": {"this_calculation": ["Our DFT code, r²SCAN+D4 relaxation in a fixed cell for the elastic constants, with its SCF unconverged, 5 runs (24 atoms, 180 k-points, spin-polarised): 3.7 to 5.2 min each on 16 vCPUs, summing to 22 min.", "Our DFT code, r²SCAN+D4 relaxation in a fixed cell for the elastic constants, 5 runs (24 atoms, 180 k-points, spin-polarised): from 13 min to 33 min (both of those: 6 steps) on 32 vCPUs, summing to 1.9 h.", "Our DFT code, r²SCAN+D4 relaxation in a fixed cell for the elastic constants, 4 runs (24 atoms, 180 k-points, spin-polarised): from 3.3 min (1 step) to 6.5 min (6 steps) on 16 vCPUs (AMD EPYC), summing to 21 min.", "Our DFT code, r²SCAN+D4 single point for the elastic constants (24 atoms, 180 k-points, spin-polarised): 6.0 min on 16 vCPUs (Intel Xeon).", "dftd4, D4 dispersion coefficients under strain (24 atoms): 2 s on 4 vCPUs (Intel Xeon).", "Together these used 75 vCPU-hours."]}}